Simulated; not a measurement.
{"formula": "K2GeAs2", "space_group": "Ibam", "property": "point defect", "of": {"defect": "Si on As's site"}, "method": {"name": "HSE06 supercell at one k-point, with the atoms held where r²SCAN+rVV10 left them after a search in PBEsol, and corrected for its size", "program": "VASP 6.6.1, with our DFT code for the band gap and the permittivities, and pydefect 0.10.1 for the correction", "known_error": "Only two deep acceptors' levels were checked, which were 0.06 and 0.13 eV deeper than measured; it binds localised holes less deeply than our study in r²SCAN, by up to 2 eV in the widest gaps."}, "notes": ["Charges from +1 to −1 were calculated, in a supercell of 50 atoms whose images lie 12.3 Å apart. There, at one mean-value k-point, away from Γ, VASP relaxed nine defect structures with PBEsol, and then, with r²SCAN+rVV10, the best at each charge that the defect held. A relaxation stops, often at its first step in the second functional, once it is predicted to gain under 4 meV more in the first or 8 meV in the second, and that gain is counted. One that runs out of steps may have up to 50 meV left. The size correction (after Kumagai and Oba) uses a static permittivity of 7.2 to 16.5 by axis.", "Only the nearest neighbours are listed, so longer bonds may be left out."], "caution": "The crystal's structure or ground state is in some doubt; see the notes after the results.", "structure": {"cell": {"a": 6.957, "b": 13.291, "c": 6.528}, "sites": [["K", "8j", 0.1662, 0.3575, 0], ["Ge", "4a", 0, 0, 0.25], ["As", "8j", 0.1736, 0.1039, 0]], "relaxed_in": "r²SCAN+rVV10", "starting_structure": "a measured one from the Crystallography Open Database"}, "values": {"host_band_gap_eV": 1.57, "stable_charges": [0, -1], "further_charges_may_be_stable": true, "transition_levels": [{"charges": "0/-1", "above_valence_band_eV": 0.99, "below_conduction_band_eV": 0.59}]}, "ground_state": {"method": "r²SCAN+rVV10", "program": "our DFT code", "energy_above_hull_meV_per_atom": 0, "magnetic_order": "none"}, "notes_on_the_results": {"notes": ["VASP then ran HSE06 on four of the defect's structures and on the perfect cell, with the atoms held. Those are the states that were stable in r²SCAN or might become so, and the hybrid hasn't tested any other charge. The valence-band top is the perfect cell's highest level, moved by r²SCAN's step from its k-point to the true top, and the gap of 1.6 eV is HSE06's by our DFT code.", "As the Fermi level rises through the gap, the defect's charge goes from 0 to −1. (0/−1) lies 0.99 eV above the valence-band top and 0.59 eV below the conduction-band bottom. No positive state was found to be stable in the gap (but no starting structure put a second hole into the first one's distortion).", "Counting from the valence-band top, the study from r²SCAN+rVV10's energies, in the same gap, has (0/−1) at 0.95 eV. That study's energy at a charge of 0 isn't plain r²SCAN's, whose self-interaction tends to spread a carrier. The trapped hole's energy is taken from its orbital, as calculated in the same structure without that carrier.", "At a charge of −1, it has 2 Ge at 2.40 Å and 5 K at 3.33 to 3.50 Å, where As had 2 Ge at 2.46 Å and 5 K at 3.37 to 3.49 Å. At a charge of 0, with one unpaired electron and 51% of the atoms' spin on one Si, it has 2 Ge at 2.43 Å and 5 K at 3.43 to 3.50 Å, where As had 2 Ge at 2.46 Å and 5 K at 3.37 to 3.49 Å.", "With self-interaction taken out, the study in r²SCAN traps a hole 0.95 eV from the valence-band top, at a charge of 0. Methods can differ by half an eV or more on such a carrier, even on one structure.", "The remaining notes are on the crystal's structure and ground state.", "At its size, the gap in r²SCAN+rVV10 is typically 20 to 40% too narrow, by our tests, and can be under half the real one."]}, "run_times": {"this_property": ["Our DFT code, r²SCAN single point, 2 runs (10 atoms): 6 s (32 k-points) and 16 s (128 k-points) on 4 vCPUs (AMD EPYC).", "Our DFT code, r²SCAN single point with band energies, 3 runs (10 atoms, 32 k-points): from 12 s (bands at 17 k-points) to 22 s (bands at 61 k-points) on 4 vCPUs (AMD EPYC), summing to 46 s.", "Our DFT code, HSE06 single point with band energies (10 atoms, 48 k-points, bands at 2 k-points): 22 min on 16 vCPUs (Intel Xeon).", "Our DFT code, r²SCAN single point with band energies (10 atoms, 75 k-points, bands at 4 k-points): 14 s on 4 vCPUs (Intel Xeon).", "Our DFT code, r²SCAN DFPT Γ-point phonons, permittivity and Born charges with their ground state (10 atoms, 75 k-points, further k-points of its own for the field's response): 53 s on 16 vCPUs (Intel Xeon).", "pydefect, finite-size charge corrections, 16 runs: 2 s each on 4 vCPUs, summing to 32 s.", "Its runs, timed or not, include those on the perfect crystal, and the semilocal search for the defect's structures."]}}